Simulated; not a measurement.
{"formula": "Pa2SBr2", "space_group": "R-3m", "property": "band gap", "method": {"name": "HSE06, without phonons or spin–orbit coupling", "program": "dft", "known_error": "In our tests HSE06 left no gap in two magnets that are measured to have one of about 1 eV or more."}, "notes": ["The calculation keeps the crystal's symmetry, so it could miss a gap that needs orbitals or charges to order, or atoms to pair.", "The remaining notes are on the crystal's structure and ground state.", "Few compounds of Pa have been made, so a missing competing phase is likelier than usual.", "A partly filled 5f shell has several states in r²SCAN, and a calculation can end in one that is up to 0.1 eV per atom above the lowest, with another gap and another ranking of the magnetic orders. In our tests, r²SCAN's volumes for metals with moments on uranium, plutonium or americium ran from 6% too small to 15% too large.", "The ground state's moments on protactinium are the spins alone, without the orbital moments that spin–orbit coupling brings. The real moments on protactinium, and their order, may be quite different, and in many such metals they vanish.", "DFT can miss strong correlation in the 5f bands of protactinium, so the real states at the Fermi level may be quite different.", "Without a U, r²SCAN+rVV10 can turn an insulating oxide or halide with moments into a metal.", "r²SCAN+rVV10 can give a metal moments that are too large, or that the real one lacks, and can choose the wrong order."], "caution": "Some of these results are doubtful; see the notes after them.", "values": {"band_gap_eV": 0.0}, "structure": {"cell": {"a": 3.95, "c": 29.469}, "sites": [["Pa", "6c", 0, 0, 0.3821], ["S", "3a", 0, 0, 0], ["Br", "6c", 0, 0, 0.2189]], "relaxed_in": "r²SCAN+rVV10", "starting_structure": "a calculated one from the Alexandria database"}, "ground_state": {"method": "r²SCAN+rVV10", "program": "dft", "energy_above_hull_meV_per_atom": 34, "band_gap_eV": 0.0, "band_gap_with_spin_orbit_eV": 0.0, "magnetic_order": "antiferromagnetic"}, "notes_on_the_results": {"notes": ["HSE06's state is the lower of two that were found with the d or f orbitals filled differently, by 16 meV per atom.", "The remaining notes are on the crystal's structure and ground state.", "Spin–orbit coupling takes the ground state's density of states at the Fermi level from 0.16 to 0.09 per eV per atom."]}, "run_times": {"this_property": ["HSE06 single point with band energies, 2 runs (5 atoms, 121 k-points, bands at 3 k-points, spin-polarised): 5.3 to 5.5 min each on 16 vCPUs.", "PBEsol+U single point, 3 runs (5 atoms, 25 k-points, spin-polarised): 11 to 15 s each on 4 vCPUs (Intel Xeon), summing to 39 s.", "PBEsol+U search for the lowest filling of the orbitals (5 atoms, 25 k-points, spin-polarised, light settings): 48 s on 4 vCPUs (Intel Xeon).", "Together these used 3.0 vCPU-hours."]}}